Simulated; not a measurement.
{"title": "Cr dissolved in Mo₃Al", "series": ["Cr in intermetallic compounds, on a host atom's site", "Guests in Mo₃Al, on the Al site", "Guests in Mo₃Al, on the Mo site"], "method": "Plane-wave PAW DFT in our DFT code, in a neutral periodic cell of the ideal crystal, of fixed size, at 0 K, with no zero-point energy or spin–orbit coupling. The learned potential PET-MAD-S 1.6 proposed starting structures, and gives none of the values. r²SCAN relaxed them with quicker settings: a 2×2×2 k-mesh, a smearing of 0.2 eV, coarser grids, larger cores for a host's late metals, and plane waves that fade out around 390 eV. r²SCAN's energies are single points at those structures, on a 5×5×5 mesh (interpolated from a coarser one) with that cutoff at 510 eV and a search for lower electronic and magnetic states, and are extrapolated from a smearing of 0.1 eV to none. PBEsol, RPBE and optB86b-vdW gave single points on the coarse mesh, with spin only where r²SCAN has moments and with those structures stretched to each one's own lattice, and take r²SCAN's correction for the mesh.", "definitions": "A solution energy is that of putting one guest atom in the crystal, and is positive where that costs energy. The guest comes from body-centred cubic Cr, begun antiferromagnetic, whose atoms' moments, in μB, are 2.5 in r²SCAN, 0.0 in PBEsol, 1.4 in RPBE and 0.8 in optB86b-vdW. A removed host atom goes to a reservoir at either of two limits. Each is where the host meets that pure element (body-centred cubic Mo; face-centred cubic Al) or, if that comes first, where the other element's vacancies cost nothing. Each method has its own limits, which are named as in r²SCAN. These are outer bounds, which ignore antisites, the host's other compounds and any that the guest would form. A relaxation volume is by how much the defect would swell a free crystal, from the cell's pressure. The strain energy is roughly what that swelling would take off the solution energy, and hasn't been taken off. A route's highest saddle includes the making of any vacancy, and so is its activation energy in equilibrium, along its easiest direction. Routes and sites that aren't listed aren't compared, and may be lower.", "known_errors": "These solution energies haven't been checked against measurements. In compounds, activation energies were on average 51% off the measured ones, and 9 of 10 were too high. That misses our mark for the values. In tests, a final mesh 1.6 times as dense moved 9 solution energies by 0.03 eV on average (0.9% of their size, and 0.06 eV at most). Cells of twice the size moved 15 solution energies by 0.05 eV on average (1.4% of their size, and 0.19 eV at most). VASP in our DFT code's place moved 9 solution energies by 0.01 eV on average (0.3% of their size, and 0.03 eV at most).", "doubts": ["Some of these results are doubtful; see the notes after them."], "host": {"name": "Mo₃Al", "structure": "Cr₃Si type (A15)", "space_group": "Pm-3n (223)", "r²SCAN lattice constants, Å": [4.947, 4.947, 4.947], "r²SCAN bulk modulus, GPa": 235, "supercell": "128 sites, at least 13.99 Å from their images", "formation energy, eV per atom": {"r²SCAN": -0.26, "PBEsol": -0.24, "RPBE": -0.23, "optB86b-vdW": -0.23}, "r²SCAN mean Bader charges, e": {"Mo": -0.39, "Al": 1.17}, "r²SCAN chemical potentials, in eV from the pure elements'": {"Mo-rich": {"Mo": 0.0, "Al": -1.03}, "Al-rich": {"Mo": -0.34, "Al": 0.0}}}, "sites": {"on the Mo site": {"solution energy, eV": {"against pure Mo": {"r²SCAN": 0.75, "PBEsol": 0.47, "RPBE": 0.45, "optB86b-vdW": 0.45}, "Mo-rich": {"r²SCAN": 0.75, "PBEsol": 0.47, "RPBE": 0.45, "optB86b-vdW": 0.45}, "Al-rich": {"r²SCAN": 0.41, "PBEsol": 0.15, "RPBE": 0.15, "optB86b-vdW": 0.15}}, "agreement": "r²SCAN, PBEsol, RPBE and optB86b-vdW put its value against pure Mo from 0.45 to 0.75 eV, a spread of 40% of r²SCAN's value.", "in r²SCAN": {"guest's nearest atoms' distances, Å": {"Mo": [2.43, 2.43, 3.02, 3.02, 3.02, 3.02, 3.02, 3.02, 3.02, 3.02], "Al": [2.74, 2.74, 2.74, 2.74]}, "guest's Bader charge, e": 0.21, "guest's Bader volume, Å³": 12.6, "guest's moment, μB": 1.34, "relaxation volume, Å³": -3.1, "guest's moment in the other methods, μB": {"PBEsol": 0.0, "RPBE": 0.0, "optB86b-vdW": 0.0}, "those distances in the perfect crystal, Å": {"Mo": [2.47, 2.47, 3.03, 3.03, 3.03, 3.03, 3.03, 3.03, 3.03, 3.03], "Al": [2.77, 2.77, 2.77, 2.77]}, "guest's distance from the site, Å": 0.0, "largest move of a host atom, Å": 0.04, "strain energy of the fixed cell, eV": 0.0, "atoms around the guest (x y z from it, Å)": "Mo -2.43 0.00 0.00; Mo 2.43 0.00 0.00; Al -1.22 0.00 2.45; Al 1.22 -2.45 0.00; Al 1.22 2.45 0.00; Al -1.22 0.00 -2.45; Mo -1.24 -2.46 1.23; Mo 1.24 -1.23 2.46; Mo -1.24 2.47 1.23; Mo 1.24 -1.23 -2.47; Mo -1.24 -2.46 -1.24; Mo 1.24 1.24 2.46; Mo -1.24 2.47 -1.24; Mo 1.24 1.24 -2.47"}}, "on the Al site": {"solution energy, eV": {"against pure Al": {"r²SCAN": 1.95, "PBEsol": 1.8, "RPBE": 1.69, "optB86b-vdW": 1.75}, "Mo-rich": {"r²SCAN": 0.93, "PBEsol": 0.85, "RPBE": 0.77, "optB86b-vdW": 0.84}, "Al-rich": {"r²SCAN": 1.95, "PBEsol": 1.8, "RPBE": 1.69, "optB86b-vdW": 1.75}}, "agreement": "r²SCAN, PBEsol, RPBE and optB86b-vdW put its value against pure Al from 1.69 to 1.95 eV, a spread of 13% of r²SCAN's value.", "in r²SCAN": {"guest's nearest atoms' distances, Å": {"Mo": [2.76, 2.76, 2.76, 2.76, 2.76, 2.76, 2.76, 2.76, 2.76, 2.76, 2.76, 2.76]}, "guest's Bader charge, e": 0.34, "guest's Bader volume, Å³": 11.6, "guest's moment, μB": 2.42, "relaxation volume, Å³": 0.2, "guest's moment in the other methods, μB": {"PBEsol": 0.26, "RPBE": 1.44, "optB86b-vdW": 0.79}, "those distances in the perfect crystal, Å": {"Mo": [2.77, 2.77, 2.77, 2.77, 2.77, 2.77, 2.77, 2.77, 2.77, 2.77, 2.77, 2.77]}, "guest's distance from the site, Å": 0.0, "largest move of a host atom, Å": 0.01, "strain energy of the fixed cell, eV": 0.0, "atoms around the guest (x y z from it, Å)": "Mo 0.00 -2.47 1.23; Mo -2.47 1.23 0.00; Mo 1.23 0.00 -2.47; Mo 2.47 -1.23 0.00; Mo 0.00 2.47 -1.23; Mo -1.23 0.00 2.47; Mo 0.00 -2.47 -1.23; Mo -2.47 -1.23 0.00; Mo -1.23 0.00 -2.47; Mo 2.47 1.23 0.00; Mo 1.23 0.00 2.47; Mo 0.00 2.47 1.23"}}}, "compared": {"Mo-rich": {"lowest of these sites": {"r²SCAN": "Mo site", "PBEsol": "Mo site", "RPBE": "Mo site", "optB86b-vdW": "Mo site"}, "each route's highest saddle over the guest on its lowest site, eV": {"by Mo vacancies": {"r²SCAN": 6.51, "PBEsol": 6.46, "RPBE": 5.96, "optB86b-vdW": 6.17}}}, "Al-rich": {"lowest of these sites": {"r²SCAN": "Mo site", "PBEsol": "Mo site", "RPBE": "Mo site", "optB86b-vdW": "Mo site"}, "each route's highest saddle over the guest on its lowest site, eV": {"by Mo vacancies": {"r²SCAN": 6.17, "PBEsol": 6.14, "RPBE": 5.65, "optB86b-vdW": 5.87}}}}, "notes_on_the_results": {"doubts": ["The route by Mo vacancies has doubts, which its own record lists."]}, "run_times": ["r²SCAN relaxation of the perfect supercell, in our DFT code (128 atoms): 73 s on 16 vCPUs (AMD EPYC).", "r²SCAN single points at the full cutoff, on the fine mesh with a search for lower electronic states, and on the coarse mesh, in our DFT code, 3 runs (128 atoms): 39 to 47 s each on one H100.", "single points in PBEsol, RPBE, optB86b-vdW, in our DFT code, 3 runs (128 atoms): 13 to 44 s each on one H100.", "relaxations of a reference crystal or molecule in each functional, in our DFT code, 8 runs (1 to 8 atoms): 6 to 29 s each on 8 vCPUs (AMD EPYC, Intel Xeon).", "a search for single sites' forms with the learned potential PET-MAD-S 1.6, which only proposes structures, 2 runs (128 atoms): 99 to 127 s each on 4 vCPUs (AMD EPYC).", "r²SCAN relaxations of one site, in our DFT code, 2 runs (128 atoms): 440 to 749 s each on 8 vCPUs (AMD EPYC 9755)."]}